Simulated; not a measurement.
{"formula": "CaLaAuSi3", "space_group": "Fmmm", "property": "electric field gradients and quadrupole couplings", "method": {"name": "r²SCAN", "program": "dft", "known_error": "These runs use's own PAW data, which differ from the ground state's."}, "notes": ["The gradients are for atoms at rest. Vzz is the tensor's principal value of largest size. A coupling is the size of eQVzz/h, for the isotope's tabulated quadrupole moment Q (Stone, IAEA, INDC(NDS)-0833, 2021). A site's number counts its element's sites in the structure's order.", "Spin–orbit coupling is left out, which can move the gradients at and beside Au. In our tests it moved some heavy elements' by next to nothing, and Bi's in Bi₂Se₃ by over half."], "caution": "Some of these results are doubtful; see the notes after them.", "structure": {"cell": {"a": 8.263, "b": 8.847, "c": 14.355}, "sites": [["Ca", "8f", 0.25, 0.25, 0.25], ["La", "8h", 0, 0.2444, 0], ["Au", "8i", 0, 0, 0.3306], ["Si", "8i", 0, 0, 0.1632], ["Si", "16n", 0.247, 0, 0.082]], "relaxed_in": "r²SCAN", "starting_structure": "a calculated one from the Open Quantum Materials Database"}, "values": {"sites": {"Ca": {"Vzz_1e21_V_per_m2": 0.41, "asymmetry": 0.01, "isotope": "43Ca", "quadrupole_coupling_size_MHz": 0.402, "highest_NQR_line_MHz": 0.086}, "La": {"Vzz_1e21_V_per_m2": 0.78, "asymmetry": 0.56, "isotope": "139La", "quadrupole_coupling_size_MHz": 3.91, "highest_NQR_line_MHz": 0.81}, "Au": {"Vzz_1e21_V_per_m2": 31.3, "asymmetry": 0.13, "Vzz_axis": "along b", "isotope": "197Au", "quadrupole_coupling_size_MHz": 415, "highest_NQR_line_MHz": 208}, "Si1": {"Vzz_1e21_V_per_m2": 1.94, "asymmetry": 0.23}, "Si2": {"Vzz_1e21_V_per_m2": 1.89, "asymmetry": 0.29}}}, "ground_state": {"method": "r²SCAN", "program": "dft", "energy_above_hull_meV_per_atom": 0, "magnetic_order": "none"}, "notes_on_the_results": {"notes": ["By Löwdin's projections in the DFT code, Au's d orbitals hold 9.56 electrons, and dxy + dx²−y² − (dxz + dyz)/2 − dz² is −0.09, with z along the axis of Vzz. These counts move charge from anions to cations, so they compare only between sites with like neighbours, and to about 0.03 electron. A positive imbalance makes Vzz more positive, but uneven p orbitals, which aren't counted, often outweigh it.", "The gradient at Au is less sure than the known error says. Those of linear gold(I) were 11 to 38% too small, and those of square-planar gold(III) up to 1.9 mm/s off, most of all where the measured one is near zero.", "At Ca, La, Si1 and Si2, a coarser mesh of k-points may change the gradient by up to a quarter, or by 0.04 × 10²¹ V/m² where it is small."]}, "run_times": {"this_property": ["r²SCAN single point with electric field gradients (12 atoms, 768 k-points): 2.0 min on 4 vCPUs (Intel Xeon).", "r²SCAN single point with electric field gradients on a coarser k-mesh as a check (12 atoms, 360 k-points): 58 s on 4 vCPUs (Intel Xeon).", "r²SCAN single point (12 atoms, 360 k-points): 13 s on 16 vCPUs (AMD EPYC).", "Together these used 15 vCPU-minutes."]}}